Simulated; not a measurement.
{"material": "amorphous SiO₂/largely crystalline HfO₂ with an oxide layer of 75% Lu and 25% Dy", "family": "dipole layers between amorphous silica and largely crystalline hafnia", "design": {"dopant": "Dy", "codopant": "Lu", "share": 75}, "added_cations_1e14_per_cm2": {"Dy": 1.81, "Lu": 5.44}, "method": "Learned potentials made this structure. NEP89 quenched the two films, and PET-MAD relaxed them, and then, with every mass set to 25 u, melted the middle of the stack at 5000 K, held it at 3200 K for 4.5 ps, cooled it to 1400 K in 9 ps and then to 100 K, and relaxed it. r²SCAN in our DFT code at 500 eV (PAW, Γ point, dipole correction) then relaxed it for up to 12 steps, towards 0.12 eV/Å. Atoms tagged 0 stayed where the potentials put them, and those tagged 2 moved as one body. The undoped stacks' and crystalline oxides' values were calculated beforehand in our DFT code, with the same PAW files. A threshold shift is the vacuum step of a blank, which is the same stack with a layer of HfO₂, less this stack's. The learned potential is poor for open 4f shells, so it melted Y in place of Dy, and only the DFT relaxation tells the two apart. There Dy is trivalent, with its 4f electrons held in the core, so their levels are left out of the gap.", "check_against_measurements": "This method missed its check: for six elements, differences between mean shifts were 0.32 V off, where 0.25 was allowed and predicting no change gives 0.44. That supports a large change's direction, and not its size. The other quantities are unchecked. Measured with Dy alone, in other stacks: about −0.25 V from a 1 nm cap, of which an unknown share reached the interface (Van Elshocht et al., Journal of Vacuum Science and Technology B 27, 209, 2009). No measured shift was compared for Lu.", "limits": "There is no silicon channel, gate metal or fixed charge, and the layer was put at the interface by hand. The potentials have no explicit long-range electrostatics. PET-MAD's energies favour large dipoles more than r²SCAN's do, so it probably exaggerates differences between layers. The slab's free faces can set its gap. The melt's height is fixed by an assumed volume for each oxide, which the added thickness mostly repeats.", "note": "This is one small glass. Its step scatters from glass to glass by 0.6 to 1.2 V, depending on the layer, so only the mean of many is a prediction. A state's shares are as our DFT code divides it among the atoms, and another division would give other shares.", "caution": "Some of these results are doubtful; see the notes after them.", "zero_of_the_shifts": "The blank only adds HfO₂ to HfO₂, which should shift nothing, yet its vacuum step lies 0.26 ± 0.05 V from that of the stack with no layer, for an unknown cause. So the zero of these shifts is unsure by about that much, and those from the blank were mostly more negative than the measured ones.", "threshold_shift_of_all_cells_V": {"mean": -0.384, "standard_error": 0.072, "cells": 127, "mean_from_the_stack_with_no_layer": -0.117}, "r2SCAN": {"vacuum_step_hafnia_less_silica_eV": -1.791, "slab_gap_eV": 3.265, "highest_filled_state_shares": {"Si": 0.03, "O": 0.94, "Hf": 0.0, "Dy": 0.0, "Lu": 0.02}, "lowest_empty_state_shares": {"Si": 0.0, "O": 0.42, "Hf": 0.58, "Dy": 0.0, "Lu": 0.0}, "threshold_shift_V": -0.23, "largest_force_left_eV_per_angstrom": 0.653, "dopants": {"Dy": {"effective_coordination_number": 5.92, "oxygen_bond_angstrom": 2.296, "share_of_its_oxygens_on_Si": 0.42, "share_of_its_oxygens_on_Hf": 0.75}, "Lu": {"effective_coordination_number": 5.25, "oxygen_bond_angstrom": 2.228, "share_of_its_oxygens_on_Si": 0.42, "share_of_its_oxygens_on_Hf": 0.73}}, "Si_O_Si_bridges": 40, "oxygens_on_one_Si": 16, "O_O_bonds": 0}, "structure_from_the_learned_potentials": {"cell_angstrom": [10.5, 10.5, 29.0], "elements": "Si O O Si O O Si O O O O O O O O O O O Si Si O Si O O O O Si Si O O Si O O Si Si O Si O Si Si O O O O Si Si O O O O O O O Si Si O O O Si Si Si O O Si O O O Si O O O Si O Hf Hf O Hf O O O Hf O O Hf O O O O O O Hf Hf Hf O O O O Hf O Hf Hf O O Hf Hf O O Hf O Hf Hf O Hf O Hf O Hf O O O O O Hf O O Hf O O O Hf O O O O O O O O O O O Hf O Hf O Dy Lu O O Lu O O Lu Dy Lu O O O O O Lu Lu O O", "tags": "11011001011100100110111101100100010001010000011110010010001101101000101011122212211221222112121122221112122112222112111122112212112121122122111211111111111111111111", "positions_angstrom": [[6.87, 0.079, 11.691], [3.238, 6.836, 9.978], [6.627, 9.704, 5.617], [7.837, 6.364, 14.152], [5.41, 5.692, 11.408], [6.718, 4.893, 7.811], [4.509, 2.993, 8.524], [5.867, 2.965, 9.379], [7.6, 8.615, 7.908], [9.452, 6.521, 14.345], [5.719, 9.848, 12.695], [6.846, 9.919, 10.192], [5.556, 5.339, 5.473], [1.045, 4.351, 6.134], [3.928, 9.566, 9.988], [8.348, 3.036, 8.474], [1.243, 9.675, 5.748], [7.586, 4.784, 10.322], [0.371, 5.798, 13.92], [0.204, 8.68, 6.524], [8.236, 10.279, 12.491], [9.661, 3.396, 12.302], [1.461, 2.197, 15.064], [1.431, 8.914, 10.469], [4.457, 6.346, 7.593], [8.174, 3.516, 12.83], [2.97, 8.391, 10.591], [7.862, 9.688, 6.694], [9.864, 2.401, 6.437], [0.084, 4.701, 12.732], [4.021, 10.445, 8.633], [7.293, 3.114, 6.026], [2.915, 6.08, 5.5], [0.674, 2.266, 9.919], [3.371, 5.82, 8.656], [4.822, 3.277, 6.944], [7.117, 3.914, 9.054], [10.358, 2.132, 13.162], [1.555, 5.878, 6.39], [6.94, 6.06, 11.11], [3.652, 4.265, 9.073], [3.831, 10.454, 5.513], [1.917, 5.953, 7.971], [3.85, 1.557, 8.723], [6.113, 4.17, 6.472], [10.348, 1.935, 14.807], [7.179, 7.333, 10.155], [1.511, 6.841, 13.331], [6.406, 1.603, 11.61], [1.891, 1.73, 6.366], [5.171, 9.845, 7.652], [0.243, 0.697, 9.569], [8.015, 0.734, 7.182], [0.844, 2.901, 6.87], [5.138, 0.311, 13.875], [9.223, 9.119, 6.016], [2.683, 10.059, 7.798], [0.941, 3.118, 8.484], [0.197, 9.568, 9.597], [7.738, 8.721, 9.554], [2.395, 0.167, 6.311], [3.403, 8.125, 12.132], [4.168, 1.512, 13.427], [8.362, 2.306, 7.003], [1.939, 10.216, 13.784], [4.749, 7.971, 5.594], [0.517, 7.113, 6.132], [4.431, 6.442, 5.979], [9.26, 8.993, 10.077], [0.293, 8.938, 8.131], [1.911, 2.203, 10.945], [5.069, 9.499, 6.053], [6.434, 1.13, 14.497], [4.172, 3.035, 18.093], [5.534, 8.294, 15.975], [3.845, 9.077, 21.707], [4.963, 7.329, 21.996], [6.328, 0.326, 23.468], [0.922, 5.467, 18.441], [3.844, 5.582, 21.708], [4.96, 0.328, 21.993], [9.653, 8.834, 17.648], [4.158, 1.296, 17.038], [7.626, 9.071, 23.097], [3.845, 2.08, 21.706], [7.77, 7.158, 19.133], [9.096, 5.575, 21.708], [6.372, 2.072, 21.51], [8.77, 0.322, 23.519], [5.701, 2.142, 19.016], [9.305, 5.549, 19.136], [2.378, 9.076, 23.101], [2.452, 5.298, 19.722], [3.521, 3.83, 23.52], [5.01, 7.483, 19.946], [7.413, 4.48, 18.786], [8.77, 3.82, 23.518], [4.96, 3.831, 21.994], [8.775, 7.324, 23.525], [7.623, 2.071, 23.094], [3.639, 9.005, 19.344], [1.072, 5.214, 15.217], [4.23, 6.986, 14.64], [2.375, 2.078, 23.096], [2.596, 8.418, 14.111], [1.079, 3.828, 23.47], [9.097, 9.071, 21.707], [8.804, 9.031, 19.32], [9.307, 5.07, 17.204], [10.214, 7.323, 21.999], [10.21, 3.823, 21.994], [1.126, 9.067, 21.516], [7.625, 5.572, 23.097], [10.21, 0.3, 19.896], [6.109, 0.605, 17.634], [3.527, 7.33, 23.527], [1.583, 1.141, 19.456], [9.73, 3.754, 19.932], [1.961, 8.492, 15.988], [4.856, 9.252, 17.772], [6.374, 9.07, 21.512], [6.333, 7.324, 23.47], [4.624, 5.093, 15.64], [2.494, 3.228, 19.373], [6.329, 3.826, 23.468], [2.375, 5.579, 23.1], [3.476, 0.393, 19.992], [1.122, 2.072, 21.512], [5.706, 3.778, 16.713], [7.824, 3.857, 16.61], [6.373, 5.574, 21.512], [3.164, 4.344, 16.77], [1.123, 5.572, 21.514], [7.381, 0.009, 19.146], [7.132, 5.109, 14.978], [3.521, 0.33, 23.518], [9.095, 2.071, 21.704], [1.218, 1.791, 17.651], [1.084, 7.323, 23.475], [1.079, 0.328, 23.469], [7.714, 2.012, 17.401], [6.054, 6.096, 18.974], [2.576, 7.259, 19.215], [10.211, 0.322, 21.994], [1.937, 9.761, 18.364], [8.205, 9.937, 14.558], [2.131, 1.627, 12.936], [4.38, 9.702, 14.885], [9.515, 3.085, 15.586], [7.839, 2.284, 19.594], [10.163, 7.355, 19.879], [6.863, 9.745, 16.316], [0.88, 3.921, 16.79], [2.175, 0.331, 16.252], [3.754, 5.971, 12.52], [7.167, 7.741, 14.765], [9.973, 0.446, 15.234], [4.474, 4.363, 13.798], [7.629, 6.329, 12.552], [9.962, 3.017, 10.75], [0.984, 7.827, 17.793], [6.198, 2.933, 13.123], [5.489, 6.551, 17.061], [4.474, 4.793, 19.335]]}, "structure_after_r2SCAN": {"cell_angstrom": [10.5, 10.5, 29.0], "elements": "Si O O Si O O Si O O O O O O O O O O O Si Si O Si O O O O Si Si O O Si O O Si Si O Si O Si Si O O O O Si Si O O O O O O O Si Si O O O Si Si Si O O Si O O O Si O O O Si O Hf Hf O Hf O O O Hf O O Hf O O O O O O Hf Hf Hf O O O O Hf O Hf Hf O O Hf Hf O O Hf O Hf Hf O Hf O Hf O Hf O O O O O Hf O O Hf O O O Hf O O O O O O O O O O O Hf O Hf O Dy Lu O O Lu O O Lu Dy Lu O O O O O Lu Lu O O", "tags": "11011001011100100110111101100100010001010000011110010010001101101000101011122212211221222112121122221112122112222112111122112212112121122122111211111111111111111111", "positions_angstrom": [[7.166, -0.124, 11.964], [3.287, 6.822, 9.975], [6.627, 9.704, 5.617], [7.879, 6.23, 13.978], [5.516, 5.526, 11.5], [6.718, 4.893, 7.811], [4.509, 2.993, 8.524], [5.856, 2.98, 9.429], [7.6, 8.615, 7.908], [9.5, 6.514, 14.22], [5.864, 9.779, 12.834], [7.014, 9.849, 10.394], [5.556, 5.339, 5.473], [1.045, 4.351, 6.134], [3.977, 9.562, 9.972], [8.348, 3.036, 8.474], [1.243, 9.675, 5.748], [7.657, 4.797, 10.263], [0.431, 5.795, 13.746], [0.204, 8.68, 6.524], [8.406, 9.836, 12.862], [9.616, 3.375, 12.196], [1.39, 2.31, 14.842], [1.472, 8.878, 10.439], [4.457, 6.346, 7.593], [8.142, 3.657, 12.673], [3.013, 8.391, 10.54], [7.862, 9.688, 6.694], [9.864, 2.401, 6.437], [0.128, 4.61, 12.665], [4.021, 10.445, 8.633], [7.293, 3.114, 6.026], [2.915, 6.08, 5.5], [0.66, 2.257, 9.883], [3.371, 5.82, 8.656], [4.822, 3.277, 6.944], [7.117, 3.914, 9.054], [10.2, 2.028, 12.999], [1.555, 5.878, 6.39], [6.979, 6.036, 11.049], [3.652, 4.265, 9.073], [3.831, 10.454, 5.513], [1.917, 5.953, 7.971], [3.85, 1.557, 8.723], [6.113, 4.17, 6.472], [10.281, 1.916, 14.634], [7.084, 7.291, 10.058], [1.473, 6.856, 13.058], [6.89, 1.453, 11.889], [1.891, 1.73, 6.366], [5.171, 9.845, 7.652], [0.251, 0.662, 9.61], [8.015, 0.734, 7.182], [0.844, 2.901, 6.87], [5.097, 0.339, 13.806], [9.223, 9.119, 6.016], [2.683, 10.059, 7.798], [0.941, 3.118, 8.484], [0.21, 9.53, 9.606], [7.766, 8.672, 9.568], [2.395, 0.167, 6.311], [3.502, 8.139, 12.053], [4.219, 1.454, 13.008], [8.362, 2.306, 7.003], [1.899, 10.293, 13.535], [4.749, 7.971, 5.594], [0.517, 7.113, 6.132], [4.431, 6.442, 5.979], [9.311, 8.863, 10.084], [0.293, 8.938, 8.131], [1.939, 2.294, 10.847], [5.069, 9.499, 6.053], [6.082, 1.289, 14.74], [4.0, 2.886, 17.907], [5.454, 8.217, 15.684], [3.656, 9.108, 21.278], [4.773, 7.36, 21.566], [6.138, 0.357, 23.039], [0.723, 5.493, 18.159], [3.654, 5.613, 21.278], [4.771, 0.358, 21.564], [9.403, 8.741, 17.103], [3.921, 1.337, 16.647], [7.436, 9.102, 22.667], [3.656, 2.111, 21.276], [7.604, 7.136, 18.792], [8.906, 5.606, 21.278], [6.182, 2.103, 21.08], [8.581, 0.352, 23.089], [5.601, 1.979, 18.568], [9.167, 5.551, 18.787], [2.188, 9.107, 22.671], [2.378, 5.26, 19.281], [3.332, 3.86, 23.09], [4.853, 7.474, 19.532], [7.305, 4.44, 18.421], [8.58, 3.851, 23.088], [4.77, 3.861, 21.564], [8.585, 7.354, 23.095], [7.433, 2.102, 22.665], [3.521, 9.015, 18.904], [1.216, 5.288, 15.044], [4.112, 6.986, 14.47], [2.185, 2.109, 22.666], [2.522, 8.483, 13.874], [0.889, 3.859, 23.04], [8.907, 9.102, 21.277], [8.599, 9.031, 18.843], [9.162, 5.132, 16.838], [10.025, 7.354, 21.57], [10.021, 3.854, 21.565], [0.936, 9.097, 21.087], [7.436, 5.603, 22.667], [9.982, 0.327, 19.467], [5.979, 0.733, 16.915], [3.337, 7.361, 23.097], [1.409, 1.129, 19.128], [9.611, 3.741, 19.517], [1.665, 8.482, 15.642], [4.696, 9.246, 17.342], [6.184, 9.1, 21.083], [6.144, 7.354, 23.04], [4.248, 5.102, 15.565], [2.316, 3.206, 19.163], [6.139, 3.857, 23.038], [2.185, 5.609, 22.67], [3.353, 0.429, 19.541], [0.932, 2.102, 21.082], [5.467, 3.788, 16.431], [7.657, 3.88, 16.341], [6.183, 5.604, 21.082], [2.941, 4.518, 16.958], [0.933, 5.603, 21.084], [7.284, -0.008, 18.638], [7.117, 4.926, 14.631], [3.331, 0.36, 23.089], [8.905, 2.102, 21.274], [1.112, 1.846, 17.373], [0.894, 7.354, 23.045], [0.89, 0.359, 23.04], [7.616, 2.01, 16.989], [5.93, 6.0, 18.73], [2.492, 7.236, 18.766], [10.021, 0.353, 21.565], [1.741, 9.733, 18.027], [8.728, 9.289, 14.881], [2.145, 1.766, 12.828], [4.216, 9.722, 14.719], [9.434, 3.075, 15.374], [7.695, 2.104, 19.179], [10.008, 7.427, 19.449], [6.85, 9.625, 16.003], [0.692, 3.944, 16.562], [1.958, 0.309, 15.962], [3.726, 5.959, 12.404], [7.168, 7.493, 14.727], [10.156, 0.427, 15.235], [4.181, 4.314, 13.728], [7.769, 6.423, 12.391], [9.938, 3.019, 10.653], [0.809, 7.773, 17.467], [6.138, 3.059, 12.98], [5.333, 6.491, 16.819], [4.492, 4.562, 19.23]]}, "notes_on_the_results": {"known_limit": "Where our DFT code holds a lanthanide's 4f shell in the core, it uses pslibrary's PAW files with an added f projector. That projector was set by agreement with VASP, so a repeat in VASP isn't wholly independent. "}, "run_times": ["melt and quench of 2 cells with the learned potential PET-MAD, 64 runs (164 atoms): 2,667 to 5,602 s each on 4 vCPUs (AMD EPYC, Intel Xeon).", "r²SCAN relaxation in our DFT code, 127 runs (164 atoms): 112 to 2,844 s each on 16 vCPUs (AMD EPYC, Intel Xeon).", "HSE06 single point in our DFT code, 4 runs (164 atoms): 563 to 2,771 s each on 16 vCPUs (AMD EPYC, Intel Xeon)."]}